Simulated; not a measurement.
{"formula": "PbI2", "space_group": "P6_3mc", "property": "refractive index and optical absorption", "method": {"name": "r²SCAN with spin–orbit coupling, by independent particles, with the shift that would give HSE06's gap without the coupling, and without excitons, local fields or phonons", "program": "dft", "known_error": "In our tests it missed 15 measured gaps of compounds of Tl, Pb or Bi by 0.4 eV on average, mostly too low, and eight refractive indices were 4% too high."}, "notes": ["Each transition is smeared by 0.1 eV, which limits how well an onset is placed.", "Local fields would lower the index and the absorption most for light polarised perpendicular to its layers. In our tests on four layered semiconductors, that index less the one within the layers was 0.2 to 0.6 too high, so a large birefringence may be half the real one, and a small one many times too small or of the wrong sign.", "In our tests on five halides of Tl or Pb, HSE06's gap with the coupling was 0.4 to 1.0 eV narrower than the measured one.", "The remaining notes are on the crystal's structure and ground state.", "Without spin–orbit coupling, the gap in r²SCAN+rVV10 of a halide of Tl or Pb is typically about 10% too narrow.", "With spin–orbit coupling a gap in r²SCAN+rVV10 is usually too narrow, so it needn't be nearer the real one than the gap without."], "caution": "Some of these results are doubtful; see the notes after them.", "structure": {"cell": {"a": 4.561, "c": 28.228}, "sites": [["Pb", "2b", "1/3", "2/3", 0], ["Pb", "2b", "1/3", "2/3", 0.2498], ["I", "2a", 0, 0, 0.0667], ["I", "2a", 0, 0, 0.3164], ["I", "2b", "1/3", "2/3", 0.4334], ["I", "2b", "1/3", "2/3", 0.6831]], "relaxed_in": "r²SCAN+rVV10", "starting_structure": "a calculated one from the Materials Project"}, "values": {"refractive_index_at_long_wavelengths": 2.58, "electronic_permittivity": 6.64, "refractive_index_at_589_nm": 3.0, "refractive_index_at_589_nm_by_polarisation": {"across c": 3.09, "along c": 2.82}, "birefringence_at_long_wavelengths": 0.088, "birefringence_at_589_nm": 0.268, "abbe_number": null, "onset_of_direct_absorption_at_1_per_μm_eV": 2.11, "onset_above_band_gap_eV": 0.05, "onset_of_direct_absorption_at_10_per_μm_eV": 2.66, "direct_absorption_at_589_nm_per_μm": 0.99, "efficiency_of_an_ideal_solar_cell_0.5_μm_thick_by_direct_absorption_percent": 19.7}, "measured": ["Measured on PbI2 (P-3m1): electronic permittivity 5.9 (along c, infrared reflectivity).", "Measured on PbI2 (P-3m1): electronic permittivity 6.1 (in the basal plane, infrared reflectivity).", "Measured on PbI2 (2H, P-3m1): electronic permittivity 6.1 (in the basal plane).", "Measured on PbI2 (P-3m1): refractive index 2.7.", "Measured on PbI2 (P-3m1): refractive index 2.8 (at 589 nm, in the basal plane).", "Measured on PbI2 (P-3m1): refractive index 2.13 (at 589 nm, along c)."], "ground_state": {"method": "r²SCAN+rVV10", "program": "dft", "energy_above_hull_meV_per_atom": 0, "magnetic_order": "none"}, "notes_on_the_results": {"notes": ["Every transition is moved up by 0.31 eV, which without the coupling would make the least direct gap 2.94 eV, as in HSE06. The coupling narrows r²SCAN's least direct gap by 0.88 eV, to 1.75 eV, which the shift makes 2.05 eV. It narrows r²SCAN's band gap by 0.88 eV, and the same change turns the 2.94 eV in HSE06 into 2.05 eV.", "Some polarisation reaches 1 per μm at 2.08 eV, and at 2.46 eV all of them do, a spread of 0.38 eV. By axis, it is first reached at 2.08 eV across c and 2.46 eV along c.", "Up to 9 eV, the mean ε₂, smoothed by 0.1 eV, has peaks of 11 at 3.6 eV and 9.6 at 5.3 eV.", "Light of 589 nm lies above the direct gap, so the index there is the real part of a complex one, which we haven't tested and which can change fast with the wavelength. The mean index rises by 0.4152 from 656 to 486 nm, for an Abbe number of 4.8, which doesn't count, since the crystal absorbs at or near those wavelengths.", "Sunlight (AM1.5G) offers 13.4 mA/cm² above the band gap of 2.05 eV, of which a film 500 nm thick on a mirror, with no reflection at its front, absorbs 12.2. With only the radiative loss of a perfect absorber with that gap, a film's efficiency would be 19.7%.", "Without the coupling, by the same functional and shift, absorption would reach 1 per μm at 3.24 eV, which is 0.30 eV above its band gap of 2.94 eV; the spread between polarisations would be 0.33 eV; the index at 589 nm would be 2.65; the Abbe number would be 9.5; a film's efficiency would be 3.1%."]}, "run_times": {"this_property": ["r²SCAN single point, 2 runs (12 atoms): 12 s (128 k-points) and 17 s (25 k-points) on 4 vCPUs.", "r²SCAN single point with band energies, 2 runs (12 atoms, 25 k-points): 7 s (bands at 3 k-points) and 17 s (bands at 30 k-points) on 4 vCPUs (AMD EPYC).", "HSE06 single point with band energies (12 atoms, 25 k-points, bands at 4 k-points): 63 s on 16 vCPUs (Intel Xeon).", "r²SCAN+SOC single point with band energies (12 atoms, 25 k-points, with a search for the band edges over many further k-points): 25 s on 16 vCPUs (Intel Xeon).", "r²SCAN+SOC single point with independent-particle optics (12 atoms, 36 k-points, 2,304-point k-mesh for the optics, 362 bands): 12 min on 16 vCPUs (AMD EPYC).", "r²SCAN single point with independent-particle optics (12 atoms, 36 k-points, 2,304-point k-mesh for the optics, 181 bands): 85 s on 16 vCPUs (AMD EPYC).", "r²SCAN single point with independent-particle optics (12 atoms, 36 k-points, 181 bands, k·p interpolation between the k-points): 45 s on 4 vCPUs (AMD EPYC).", "Together these used 4.2 vCPU-hours."]}}